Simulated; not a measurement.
{"formula": "Zr2Pt2InSb", "space_group": "I-42d", "property": "Seebeck coefficient against doping and temperature", "of": {"carriers": "electrons"}, "method": {"name": "Boltzmann equation at a constant relaxation time, on r²SCAN's bands with spin–orbit coupling", "program": "The DFT code and BoltzTraP2 26.3.1", "known_error": "In our tests on 18 doped crystals with gaps under 1 eV in r²SCAN, it missed 76 measured coefficients by 24 μV/K in the median, and nine in ten by under 100."}, "notes": ["BoltzTraP2 interpolated the bands from 123 k-points that symmetry leaves distinct, and misses further points near the edges by about 2 meV.", "In an intermetallic compound of a transition metal, HSE06 can make the gap far too wide.", "Each mass is that of one parabolic band with as many electrons and the same conductivity or Seebeck coefficient. Those are of the electrons alone, and count the undoped crystal's own among them.", "The values without an axis are for grains of all orientations side by side.", "While one sign of carrier conducts, the coefficient depends on how the relaxation time changes with energy, and not on its length. The second set of values has scattering in proportion to the density of states, which in doped crystals missed measurements by more, nearly always falling short, and sometimes had the wrong sign.", "The highest power factor is sought among the dopings of 10¹⁷ to 10²¹ per cm³ that give the coefficient the carriers' own sign, and leave the Fermi level within 0.5 eV of the gap.", "Doping only moves the Fermi level in the static crystal's bands, which is crude at 10²¹ per cm³. Phonon drag and polarons are left out, and whether the crystal can be so doped or so heated isn't calculated.", "The remaining notes are on the crystal's structure and ground state.", "In an intermetallic compound, boride, carbide or silicide of a transition metal, the gap in r²SCAN can be too wide as well as too narrow.", "With spin–orbit coupling a gap in r²SCAN is usually too narrow, so it needn't be nearer the real one than the gap without."], "caution": "Some of these results are doubtful; see the notes after them.", "values": {"net_doping_per_cm3": [1e+18, 1e+19, 1e+20, 1e+21], "seebeck_coefficient_microvolt_per_K": {"300 K": [-610, -412, -216, -55], "600 K": [-682, -484, -287, -106], "900 K": [-419, -522, -332, -147]}, "seebeck_coefficient_with_scattering_by_density_of_states_microvolt_per_K": {"300 K": [-575, -378, -185, -29], "600 K": [-643, -446, -249, -69], "900 K": [-338, -477, -288, -101]}, "seebeck_coefficient_by_axis_microvolt_per_K": {"a": {"300 K": [-611, -413, -218, -65], "600 K": [-691, -493, -296, -119], "900 K": [-408, -533, -344, -158]}, "c": {"300 K": [-608, -410, -214, -36], "600 K": [-667, -469, -271, -79], "900 K": [-442, -500, -308, -120]}}, "conductivity_over_relaxation_time_1e18_per_ohm_m_s": {"300 K": [0.025, 0.25, 2.6, 26], "600 K": [0.025, 0.25, 2.5, 24], "900 K": [0.042, 0.24, 2.4, 22]}, "conductivity_over_relaxation_time_by_axis_1e18_per_ohm_m_s": {"a": {"300 K": [0.023, 0.23, 2.3, 25], "600 K": [0.024, 0.24, 2.4, 24], "900 K": [0.043, 0.24, 2.4, 24]}, "c": {"300 K": [0.029, 0.29, 3.0, 26], "600 K": [0.028, 0.28, 2.8, 22], "900 K": [0.041, 0.24, 2.3, 19]}}, "undoped_seebeck_coefficient_microvolt_per_K": {"600 K": -56, "900 K": -105}, "undoped_seebeck_coefficient_with_scattering_by_density_of_states_microvolt_per_K": {"600 K": 105, "900 K": -22}, "undoped_seebeck_coefficient_by_axis_microvolt_per_K": {"a": {"600 K": -5, "900 K": -78}, "c": {"600 K": -158, "900 K": -164}}, "undoped_conductivity_over_relaxation_time_1e18_per_ohm_m_s": {"600 K": 0.00083, "900 K": 0.033}, "undoped_conductivity_over_relaxation_time_by_axis_1e18_per_ohm_m_s": {"a": {"600 K": 0.00084, "900 K": 0.034}, "c": {"600 K": 0.00083, "900 K": 0.031}}, "undoped_carriers_of_each_sign_per_cm3": {"600 K": 1.7e+16, "900 K": 7.8e+17}, "fermi_level_above_the_conduction_band_bottom_eV": {"300 K": [-0.12, -0.06, 0.01, 0.15], "600 K": [-0.29, -0.17, -0.04, 0.14], "900 K": [-0.45, -0.3, -0.11, 0.12]}, "conductivity_mass_in_electron_masses": {"300 K": [1.1, 1.1, 1.1, 1.1], "600 K": [1.1, 1.1, 1.1, 1.2], "900 K": [1.2, 1.2, 1.2, 1.3]}, "seebeck_mass_in_electron_masses": {"300 K": [2.5, 2.5, 2.4, 1.9], "600 K": [2.2, 2.2, 2.1, 1.9], "900 K": [2.1, 2.1, 2.0, 2.0]}, "highest_power_factor_over_relaxation_time_1e10_W_per_m_K2_s": {"300 K": 14, "600 K": 30, "900 K": 48}, "doping_at_that_power_factor_per_cm3": {"300 K": 2e+20, "600 K": 5e+20, "900 K": 9e+20}, "seebeck_coefficient_at_that_power_factor_microvolt_per_K": {"300 K": -146, "600 K": -161, "900 K": -158}, "gap_of_these_bands_eV": 0.97}, "structure": {"cell": {"a": 6.374, "c": 12.792}, "sites": [["Zr", "8c", 0, 0, 0.2454], ["Pt", "8d", 0.2548, 0.25, 0.125], ["In", "4a", 0, 0, 0], ["Sb", "4b", 0, 0, 0.5]], "relaxed_in": "r²SCAN", "starting_structure": "a calculated one from the Open Quantum Materials Database"}, "ground_state": {"method": "r²SCAN", "program": "dft", "energy_above_hull_meV_per_atom": 0, "magnetic_order": "none"}, "notes_on_the_results": {"notes": ["The undoped crystal's own electrons and holes change the coefficient by 10 μV/K or more up to 10¹⁸ per cm³ at 900 K, and the second set's often at heavier doping and lower temperature too. Those values hang on the gap, and on giving electrons and holes the same relaxation time. HSE06 gives these bands a gap of 1.16 eV.", "The bands have a gap of 0.97 eV, against a gap of 1.09 eV without spin–orbit coupling.", "Within 0.3 eV of their bottom, the conduction bands have minima at Γ (one valley), at the zone-boundary point k = (0, 0, 1) (one valley, shared by 2 bands) and at a point near k = (0, 0, 0.61) (2 valleys, 0.29 eV higher). Here k is in the reciprocal axes of the conventional cell. Valleys with a barrier of under 15 meV between them count as one.", "The undoped values hang on the gap, and the coefficient above all on the assumption that electrons and holes have the same relaxation time. At 600 K the two sets disagree even in its sign, so the bands alone don't settle it. At 600 K they hold only for a perfect crystal, since a real one's defects can outnumber so few carriers. At 300 K the gap is too wide for the sums to give them."]}, "run_times": {"this_property": ["r²SCAN+SOC single point with band energies, 3 runs (12 atoms, 32 k-points): from 34 s (bands at 20 k-points) to 65 s (bands at 59 k-points) on 16 vCPUs (Intel Xeon), summing to 2.7 min.", "BoltzTraP2, band interpolation and Boltzmann transport (12 atoms, 28 bands, 123 irreducible k-points): 6 s on 4 vCPUs (AMD EPYC).", "BoltzTraP2, band interpolation and search for valleys (12 atoms, 28 bands, 123 irreducible k-points): 3 s on 4 vCPUs (AMD EPYC).", "Together these used 44 vCPU-minutes."]}}